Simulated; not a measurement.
{"formula": "KCu3O(SO4)2Cl", "space_group": "Pnma", "property": "Bader charges", "method": {"name": "r²SCAN+U (U = 3 eV on Cu), with Bader's analysis of the density", "program": "our DFT code", "known_error": "In our tests on over 100 crystals, our DFT code's and VASP's mean charges of an element differed by 0.01 e in the median, and by about 0.3 e at most, in perchlorates, where our DFT code's match a calculation with all the electrons."}, "notes": ["Sites are numbered by element in the order of the structure's list, and are given only where an element's atoms differ by 0.05 e or more.", "A Bader charge is not an oxidation state: in a salt it's usually smaller, and in an alloy it also counts how the atoms share the space.", "Our own script averages the atoms' charges, and gives any maximum of the density on a bond between two like atoms of a non-metal or metalloid to those atoms.", "The remaining notes are on the crystal's structure and ground state.", "A measured crystal that otherwise matches it is reported with a distortion to a lower symmetry, which the calculated one lacks.", "In our tests on ten oxides and oxychlorides of divalent Cu, the gap in r²SCAN with a U missed measured ones by 0.4 eV on average, and was from 1.0 too narrow to 0.4 too wide.", "r²SCAN+U can choose the wrong magnetic order, or give one to a crystal that really has none."], "caution": "The crystal's structure or ground state is in some doubt; see the notes after the results.", "structure": {"cell": {"a": 9.751, "b": 7.057, "c": 12.876}, "sites": [["K", "4c", 0.1381, 0.25, 0.4255], ["Cu", "4a", 0, 0, 0], ["Cu", "4c", 0.1518, 0.25, 0.8518], ["Cu", "4c", 0.2218, 0.25, 0.0928], ["S", "4c", 0.3316, 0.25, 0.6455], ["S", "4c", 0.4304, 0.25, 0.2902], ["Cl", "4c", 0.3621, 0.25, 0.9418], ["O", "4c", 0.0782, 0.25, 0.9901], ["O", "4c", 0.0832, 0.25, 0.2137], ["O", "4c", 0.206, 0.25, 0.7077], ["O", "4c", 0.3865, 0.25, 0.1791], ["O", "4c", 0.4553, 0.25, 0.7093], ["O", "8d", 0.1223, 0.581, 0.8447], ["O", "8d", 0.1734, 0.5798, 0.0758]], "relaxed_in": "r²SCAN+U (U = 3 eV on Cu)", "starting_structure": "a measured one from the Crystallography Open Database"}, "values": {"mean_charges_e": {"K": 0.89, "Cu": 1.28, "S": 4.07, "Cl": -0.6, "O": -1.36}, "charges_of_unlike_sites_e": {"O1": -1.12, "O2": -1.39, "O3": -1.38, "O4": -1.39, "O5": -1.38, "O6": -1.42, "O7": -1.39}, "mean_basin_volumes_Å3": {"K": 20.7, "Cu": 9.5, "S": 3.5, "Cl": 31.6, "O": 14.4}}, "ground_state": {"method": "r²SCAN+U", "program": "our DFT code", "energy_above_hull_meV_per_atom": 0, "magnetic_order": "antiferromagnetic"}, "notes_on_the_results": {"notes": ["The remaining notes are on the crystal's structure and ground state.", "The crystal's relaxation began in space group Pna2_1 with 64 atoms in the primitive cell, and ended within 0.03 Å of the higher symmetry of space group Pnma.", "In its magnetic order, a distortion shifts atoms by up to 0.02 Å, which is averaged out in the structure that is given."]}, "run_times": {"this_property": ["Our DFT code, r²SCAN+U single point with Bader charges (64 atoms, 48 k-points, spin-polarised): 9.5 min on 16 vCPUs (AMD EPYC)."]}}